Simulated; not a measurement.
{"formula": "Sc4Au2O", "space_group": "I4/mmm", "property": "electric field gradients and quadrupole couplings", "method": {"name": "r²SCAN", "program": "dft", "known_error": "These runs use the DFT code's usual PAW data, as the ground state did."}, "notes": ["The gradients are for atoms at rest. Vzz is the tensor's principal value of largest size. A coupling is the size of eQVzz/h, for the isotope's tabulated quadrupole moment Q (Stone, IAEA, INDC(NDS)-0833, 2021). A site's number counts its element's sites in the structure's order.", "Spin–orbit coupling is left out, which can move the gradients at and beside Au. In our tests it moved some heavy elements' by next to nothing, and Bi's in Bi₂Se₃ by over half.", "The gradients are those of the magnetic state, whose order, uneven filling of the orbitals or slight distortion can give a site a gradient or an asymmetry that the structure's symmetry forbids. Where it makes a site's atoms differ, the largest is given. An NQR line leaves out the hyperfine field of that order, which would split it."], "caution": "Some of these results are doubtful; see the notes after them.", "structure": {"cell": {"a": 4.315, "c": 13.904}, "sites": [["Sc", "4c", 0, 0.5, 0], ["Sc", "4e", 0, 0, 0.1779], ["Au", "4e", 0, 0, 0.3686], ["O", "2a", 0, 0, 0]], "relaxed_in": "r²SCAN", "starting_structure": "a calculated one from the Alexandria database"}, "values": {"sites": {"Sc1": {"Vzz_1e21_V_per_m2": -2.21, "asymmetry": 0.39, "isotope": "45Sc", "quadrupole_coupling_size_MHz": 11.8, "highest_NQR_line_MHz": 2.49}, "Sc2": {"Vzz_1e21_V_per_m2": 0.11, "asymmetry": 0.0, "isotope": "45Sc", "quadrupole_coupling_size_MHz": 0.58, "highest_NQR_line_MHz": 0.124}, "Au": {"Vzz_1e21_V_per_m2": 27.5, "asymmetry": 0.0, "Vzz_axis": "along c (towards a neighbouring Sc)", "isotope": "197Au", "quadrupole_coupling_size_MHz": 364, "highest_NQR_line_MHz": 182}, "O": {"Vzz_1e21_V_per_m2": 2.43, "asymmetry": 0.0, "isotope": "17O", "quadrupole_coupling_size_MHz": 1.5, "highest_NQR_line_MHz": 0.451}}}, "ground_state": {"method": "r²SCAN", "program": "dft", "energy_above_hull_meV_per_atom": 90, "magnetic_order": "ferromagnetic", "kind_of_order_is_decided_in_this_method": false}, "notes_on_the_results": {"notes": ["By Löwdin's projections in the DFT code, Au's d orbitals hold 9.53 electrons, and dxy + dx²−y² − (dxz + dyz)/2 − dz² is +0.03, with z along the axis of Vzz. These counts move charge from anions to cations, so they compare only between sites with like neighbours, and to about 0.03 electron. A positive imbalance makes Vzz more positive, but uneven p orbitals, which aren't counted, often outweigh it.", "The gradient at Au is less sure than the known error says. Those of linear gold(I) were 11 to 38% too small, and those of square-planar gold(III) up to 1.9 mm/s off, most of all where the measured one is near zero.", "At Sc1, Sc2 and O, a coarser mesh of k-points may change the gradient by up to a quarter, or by 0.04 × 10²¹ V/m² where it is small.", "The remaining notes are on the crystal's structure and ground state.", "The magnetic order is undecided, since a rougher run with opposed spins, which are slight within the atomic spheres, ended near or below parallel spins and wasn't followed up. DFT often gives a metal weak moments that the real one lacks, so this one's may not be real.", "We don't give the band gap with spin–orbit coupling, which is in doubt."]}, "run_times": {"this_property": ["r²SCAN single point with electric field gradients (7 atoms, 3,087 k-points, spin-polarised): 5.7 min on 4 vCPUs (Intel Xeon).", "r²SCAN single point with electric field gradients on a coarser k-mesh as a check (7 atoms, 1,728 k-points, spin-polarised): 3.0 min on 4 vCPUs (Intel Xeon).", "r²SCAN single point (7 atoms, 800 k-points, spin-polarised): 89 s on 4 vCPUs (Intel Xeon).", "Together these used 41 vCPU-minutes."]}}